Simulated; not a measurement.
{"formula": "LaCm4N5", "space_group": "I4", "property": "relaxed structure and formation energy", "method": {"name": "r²SCAN", "program": "dft", "known_error": "On compounds of Pa to Cm in our tests, with or without rVV10, it missed over 50 measured formation enthalpies by 0.07 to 0.08 eV per atom and 147 volumes by 2.2% on average."}, "notes": ["DFT took every step of the relaxation. No distortion of lower symmetry was looked for, except any that an order of spins or orbitals brings, so the crystal may be unstable against one.", "The values with spin–orbit coupling rest on a further run, with no atom moved and the spins started along c. All the others leave it out. With Pa to Cm we haven't tested the coupling's effect on the formation energy against measurement, and it can differ much between functionals and between programs.", "The hull is built from a list of measured and predicted phases of these elements, in the same method. Most of those were relaxed by a learned potential and then loosely by DFT, which in a few left the potential's cell as it was.", "In our tests the cohesive energies of Th to Cm missed by up to 1 eV per atom.", "The density takes Cm's mass number as 247.", "The states at the Fermi level are averaged over about 0.1 eV.", "A label such as N1 counts that element's sites, in the structure's order.", "Our list of phases has no other structure of this formula, so none was compared.", "Nearly all the compounds of Cm from which the hull is built are copies of like elements' compounds, so a missing competing phase is likelier than usual.", "Curium has no stable isotope, so this crystal is radioactive.", "r²SCAN can choose the wrong magnetic order in a metal."], "caution": "Some of these results are doubtful; see the notes after them.", "structure": {"cell": {"a": 8.007, "c": 5.173}, "sites": [["La", "2a", 0, 0, 0], ["Cm", "8c", 0.0991, 0.3012, 0.4973], ["N", "2a", 0, 0, 0.5111], ["N", "8c", 0.1025, 0.3075, 0.0333]], "relaxed_in": "r²SCAN", "before_relaxation": {"source": "a guess, made by putting other elements into another crystal's structure, with its cell estimated from like compounds, by learned potentials and a fit to DFT's volumes", "space_group": "I4", "cell": {"a": 8.155, "c": 4.837}, "sites": [["La", "2a", 0, 0, 0], ["Cm", "8c", 0.0995, 0.3008, 0.4988], ["N", "2a", 0, 0, 0.5187], ["N", "8c", 0.1008, 0.3028, 0.0272]]}}, "values": {"formation_energy_eV_per_atom": -1.547, "energy_above_hull_meV_per_atom": 17, "cohesive_energy_eV_per_atom": 5.85, "band_gap_eV": 0.0, "states_at_fermi_level_per_eV_per_atom": 0.03, "unenhanced_sommerfeld_coefficient_mJ_per_K2_per_mol_of_atoms": 0.07, "density_g_per_cm3": 11.99, "volume_Å3_per_atom": 16.59, "magnetic_order": "ferromagnetic", "kind_of_order_is_decided_in_this_method": true, "net_moment_μB_per_formula_unit": 28.0, "formation_energy_with_spin_orbit_eV_per_atom": -1.55, "band_gap_with_spin_orbit_eV": 0.0, "states_at_fermi_level_with_spin_orbit_per_eV_per_atom": 0.04, "dimensions_of_bonding": 3, "is_polar": true, "nearest_neighbours_Å": {"Cm–N": 2.4, "La–N": 2.53}, "neighbours": {"La": "6 N (1 at 2.53, 4 at 2.60 and 1 at 2.64 Å) and 12 Cm (4 at 3.58, 4 at 3.61 and 4 at 3.63 Å) [LaN₆ octahedron, angles 86 to 94°]", "Cm": "6 N at 2.40 to 2.77 Å, 9 Cm at 3.56 to 3.63 Å and 3 La (1 at 3.58, 1 at 3.61 and 1 at 3.63 Å) [CmN₆ octahedron, uneven bonds, angles 85 to 95°]", "N1": "2 La at 2.53 and 2.64 Å and 4 Cm at 2.54 Å", "N2": "5 Cm at 2.40 to 2.77 Å and 1 La at 2.60 Å"}, "lowest_mixture_of_other_formulas": [{"formula": "CmN", "space_group": "Fm-3m", "share_of_atoms": 0.8, "formation_energy_eV_per_atom": -1.573, "structure_is_by_analogy": true}, {"formula": "LaN", "space_group": "I4mm", "share_of_atoms": 0.2, "formation_energy_eV_per_atom": -1.531, "structure_is_from": "our own calculations"}], "energy_above_that_mixture_meV_per_atom": 17}, "notes_on_the_results": {"notes": ["Through its 6 N, La shares edges with 12 Cm, and corners with 2 La (La–N–La 180°) and 4 Cm. Through its 6 N, Cm shares edges with 3 La and 9 Cm, and corners with 1 La and 5 Cm (Cm–N–Cm 171 to 177°).", "The formation energy is relative to double hcp La, antiferromagnetic distorted double hcp Cm and N₂ molecules.", "The LaN in the mixture lies 12 meV per atom below a measured form, which is in space group Fm-3m (COD 1537959).", "The relaxed crystal is itself among the listed phases, one built by analogy with a form of LaNd₄N₅.", "It has no gap, as the valence and conduction bands overlap, by at least 0.30 eV.", "With spin–orbit coupling it has no gap, as the valence and conduction bands, of both spins together, overlap by at least 0.25 eV. Without it there is none, as they overlap by at least 0.30 eV. The two overlaps come from different k-points, so a change in them needn't all be the coupling's.", "Its bands, in r²SCAN, touch or overlap only slightly, and that functional can close a real gap."]}, "run_times": {"relaxation_and_ground_state": ["r²SCAN single point, 2 runs (10 atoms, spin-polarised): 38 s (81 k-points) and 93 s (256 k-points, light settings) on 4 vCPUs (Intel Xeon).", "r²SCAN single point, 14 runs (spin-polarised): from 32 s (20 atoms, 128 k-points, light settings) to 3.2 min (40 atoms, 180 k-points) on 16 vCPUs (Intel Xeon), summing to 20 min.", "r²SCAN relaxation, 4 runs (spin-polarised): from 41 s (10 atoms, 256 k-points, 2 steps) to 14 min (40 atoms, 64 k-points, 9 steps) on 16 vCPUs (Intel Xeon), summing to 26 min.", "r²SCAN single point with band energies, 6 runs (10 atoms, 720 k-points, spin-polarised): from 52 s (bands at 9 k-points) to 2.1 min (bands at 329 k-points) on 16 vCPUs (Intel Xeon), summing to 9.7 min.", "r²SCAN single point with density of states (10 atoms, 6×6×6 k-mesh, 12×12×12 k-mesh for the density of states, spin-polarised): 79 s on 16 vCPUs (Intel Xeon).", "r²SCAN+SOC single point with density of states (10 atoms, 6×6×6 k-mesh, 12×12×12 k-mesh for the density of states): 4.5 min on 16 vCPUs (AMD EPYC).", "r²SCAN+SOC single point with band energies (10 atoms, 6×6×6 k-mesh, bands at 15 k-points): 2.1 min on 16 vCPUs (Intel Xeon).", "Together these used 17 vCPU-hours."]}}